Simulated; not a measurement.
{"formula": "LaIr2SnSb", "space_group": "P4/nmm", "property": "Mössbauer parameters", "of": {"nucleus": "119Sn"}, "method": {"name": "r²SCAN", "program": "dft", "known_error": "In our tests its isomer shifts missed 27 measured ones by 0.12 mm/s on average, and its splittings were typically a quarter off, and too large for tin(II)."}, "notes": ["The parameters are for atoms at rest. Velocities are for the γ ray of 23.87 keV. The splitting has the sign of eQVzz, for the excited level's tabulated quadrupole moment Q of −132 mb (Stone, IAEA, INDC(NDS)-0833, 2021).", "The isomer shift is against CaSnO₃ or SnO₂, from the density at the nucleus by a straight line that is fitted to the measured shifts of 27 sites. How well it ranks similar crystals hasn't been tested.", "Spin–orbit coupling is left out, which can move the gradients at and beside Ir, Sn and Sb. In our tests it moved some heavy elements' by next to nothing, and Bi's in Bi₂Se₃ by over half."], "values": {"sites": {"Sn": {"isomer_shift_mm_per_s": 1.5, "quadrupole_splitting_mm_per_s": 0.54, "Vzz_1e21_V_per_m2": -6.55, "asymmetry": 0, "Vzz_axis": "along c (towards a neighbouring Ir)"}}}, "structure": {"origin_choice": 2, "cell": {"a": 4.573, "c": 10.514}, "sites": [["La", "2c", 0.25, 0.25, 0.2498], ["Ir", "2a", 0.75, 0.25, 0], ["Ir", "2c", 0.25, 0.25, 0.6199], ["Sn", "2c", 0.25, 0.25, 0.8689], ["Sb", "2b", 0.75, 0.25, 0.5]], "relaxed_in": "r²SCAN", "starting_structure": "a calculated one from the Open Quantum Materials Database"}, "ground_state": {"method": "r²SCAN", "program": "dft", "energy_above_hull_meV_per_atom": 27, "magnetic_order": "none"}, "notes_on_the_results": {"notes": ["By Löwdin's projections, Sn's valence shell holds 1.37 s and 2.87 p electrons, of which the p orbital along the axis of Vzz holds 0.99 electrons, and the two across it 0.94 each on average. These counts move charge from anions to cations, so they compare only between sites with like neighbours, and to about 0.03 electron. In our tests an imbalance of under 0.2 electron followed the gradient poorly. In a few test crystals an s electron was worth about +3.6 mm/s of shift, and a p electron −0.4.", "The remaining notes are on the crystal's structure and ground state.", "The crystal lies 27 meV per atom above another structure of this formula, one built by analogy with a form of LaRh₂SnSb, in space group P4/nmm too but with its atoms arranged differently."]}, "run_times": {"this_property": ["r²SCAN single point with electric field gradients (10 atoms, 1,800 k-points): 17 s on 16 vCPUs (AMD EPYC).", "r²SCAN single point with electric field gradients (10 atoms, 800 k-points): 25 s on 4 vCPUs (AMD EPYC).", "r²SCAN single point (10 atoms, 384 k-points): 29 s on 4 vCPUs (AMD EPYC).", "Together these used 8.1 vCPU-minutes."]}}